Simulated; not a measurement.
{"formula": "MgCo2Ga2", "space_group": "P4/m", "property": "magnetic ground state among collinear orders", "method": {"name": "r²SCAN", "program": "dft", "known_error": "On insulators without a U in our tests, it told rightly whether a magnet has a net moment or is an antiferromagnet in 124 of 135, missed measured ordered moments by 0.4 μB on average, and gave an order to 9 of 22 that really have none. Its competing phases and elements may have used any of our builds. Put on one zero, their energies agreed within 0.13 meV per atom in nine of ten, but about one magnetic run in fifty ended in another state."}, "notes": ["The moments are spins alone, and a site's is that within a sphere whose radius is about 0.4 of its atom's shortest bond.", "r²SCAN puts the magnetic metals Cr, Fe and Co too low in energy beside many of their compounds, so one that has been made can seem unstable, most of all where that element is among its competing phases.", "In an intermetallic compound, boride, carbide or silicide of a transition metal, the gap in r²SCAN can be too wide as well as too narrow."], "caution": "Some of these results are doubtful; see the notes after them.", "values": {"magnetic_order": "antiferromagnetic", "kind_of_order_is_decided_in_this_method": true, "net_moment_μB_per_formula_unit": 0.0, "site_moments_μB": {"Co": [1.25, -1.25]}, "list_of_orders": [{"order": "spins opposed in none of the Co–Co pairs at 2.86 Å, none at 3.10 Å and half at 3.64 Å (1.0 μB on Co)", "energy_meV_per_magnetic_atom": -14.2}, {"order": "spins opposed in all of the Co–Co pairs at 2.86 Å, none at 3.10 Å and half at 3.64 Å", "energy_meV_per_magnetic_atom": -10.2}, {"order": "spins opposed in none of the Co–Co pairs at 2.86 Å, none at 3.10 Å and all at 3.64 Å (1.0 μB on Co)", "energy_meV_per_magnetic_atom": -0.3}, {"order": "parallel spins (1.0 μB on Co)", "energy_meV_per_magnetic_atom": 0}, {"order": "the ground state's order (spins opposed in all of the Co–Co pairs at 2.86 Å, all at 3.10 Å and half at 3.64 Å)", "energy_meV_per_magnetic_atom": 8.8}]}, "structure": {"cell": {"a": 6.94, "c": 2.802}, "sites": [["Mg", "1a", 0, 0, 0], ["Mg", "1c", 0.5, 0.5, 0], ["Co", "4k", 0.1576, 0.32, 0.5], ["Ga", "4j", 0.1367, 0.6241, 0]], "relaxed_in": "r²SCAN", "starting_structure": "a calculated one from the Alexandria database"}, "ground_state": {"method": "r²SCAN", "program": "dft", "energy_above_hull_meV_per_atom": 75}, "notes_on_the_results": {"notes": ["By their coarse meshes of k-points, the list's energies can be several meV off.", "The crystal's relaxation began in space group P4/mbm with 10 atoms in the primitive cell, and didn't keep that symmetry.", "Spins are opposed in all of the Co–Co pairs at 2.80 Å and in all at 3.32 Å.", "This is the lowest state found from 13 collinear starts. The list's distances and energies, per Co, are from rougher runs with fewer k-points, on the structure relaxed from parallel spins. With the two compared states relaxed and with the full k-points, this state lies 49 meV per Co below parallel spins. The order that is lowest in the list was relaxed too, and ended clearly higher. The list leaves out further states, from +3.4 up.", "This order ends lower than in the list, after a relaxation that strains the crystal by up to 2.1% and shifts atoms by up to 0.14 Å."]}}